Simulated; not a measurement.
{"formula": "PaHTe", "space_group": "P-6m2", "property": "band gap", "method": {"name": "HSE06, without phonons or spin–orbit coupling", "program": "dft", "known_error": "In our tests HSE06 left no gap in two magnets that are measured to have one of about 1 eV or more."}, "notes": ["The calculation keeps the crystal's symmetry, so it could miss a gap that needs orbitals or charges to order, or atoms to pair.", "The remaining notes are on the crystal's structure and ground state.", "Few compounds of Pa have been made, so a missing competing phase is likelier than usual.", "A partly filled 5f shell has several states in r²SCAN, and a calculation can end in one that is up to 0.1 eV per atom above the lowest, with another gap and another ranking of the magnetic orders. In our tests, r²SCAN's volumes for metals with moments on uranium, plutonium or americium ran from 6% too small to 15% too large.", "The ground state's moments on protactinium are the spins alone, without the orbital moments that spin–orbit coupling brings. The real moments on protactinium, and their order, may be quite different, and in many such metals they vanish.", "DFT can miss strong correlation in the 5f bands of protactinium, so the real states at the Fermi level may be quite different.", "r²SCAN can give a metal moments that are too large, or that the real one lacks, and can choose the wrong order."], "structure": {"cell": {"a": 4.021, "c": 4.421}, "sites": [["Pa", "1a", 0, 0, 0], ["H", "1c", "1/3", "2/3", 0], ["Te", "1f", "2/3", "1/3", 0.5]], "relaxed_in": "r²SCAN", "starting_structure": "a calculated one from the Alexandria database"}, "values": {"band_gap_eV": 0.0}, "ground_state": {"method": "r²SCAN", "program": "dft", "energy_above_hull_meV_per_atom": 0, "band_gap_eV": 0.0, "band_gap_with_spin_orbit_eV": 0.0, "magnetic_order": "antiferromagnetic"}, "notes_on_the_results": {"notes": ["The valence and conduction bands overlap, by at least 0.13 eV."]}, "run_times": {"this_property": ["HSE06 single point with band energies, 2 runs (6 atoms, 147 k-points, bands at 8 k-points, spin-polarised): 3.5 to 6.2 min each on 16 vCPUs (Intel Xeon).", "PBEsol+U single point, 3 runs (6 atoms, 32 k-points, spin-polarised): 7 to 9 s each on 4 vCPUs (Intel Xeon), summing to 25 s.", "PBEsol+U search for the lowest filling of the orbitals (6 atoms, 32 k-points, spin-polarised, light settings): 54 s on 4 vCPUs (Intel Xeon).", "Together these used 2.7 vCPU-hours."]}}